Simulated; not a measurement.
{"formula": "Mn2OF3", "space_group": "C2/m", "property": "plasma frequency and Fermi velocity", "method": {"name": "r²SCAN+U (U = 1.7 eV on Mn)", "program": "The DFT code and BoltzTraP2 26.3.1", "known_error": "In our tests on 28 metals, its plasma frequencies missed the measured ones by 13% in the median and were mostly too high, most of all in the magnets Fe and FeSn, at 1.7 and 2.6 times the measured."}, "notes": ["BoltzTraP2 interpolated the bands from 1436 irreducible k-points. The sums over the Fermi surface are at 300 K, without spin–orbit coupling. The plasma frequency is Drude's, unscreened. All electrons are taken to have one mean free path λ, which isn't calculated. Correlations that make electrons heavier are left out.", "These figures depend on the U, and this method can leave a real Mott insulator metallic.", "These are the figures of the magnetic order that is given, and can change much with that order.", "The remaining notes are on the crystal's structure and ground state.", "r²SCAN+U can choose the wrong magnetic order, or give one to a crystal that really has none."], "caution": "Some of these results are doubtful; see the notes after them.", "values": {"plasma_frequency_eV": 0.33, "rms_fermi_velocity_1e5_m_per_s": 0.81, "resistivity_times_mean_free_path_1e-16_ohm_m2": 399, "lowest_plasma_frequency_eV": 0.19, "highest_plasma_frequency_eV": 0.51, "resistivity_times_mean_free_path_along_best_axis_1e-16_ohm_m2": 200, "resistivity_times_mean_free_path_along_worst_axis_1e-16_ohm_m2": 835, "spin_polarisation_of_current_percent": 100}, "structure": {"cell": {"a": 9.223, "b": 6.745, "c": 9.344, "beta": 94.65}, "sites": [["Mn", "2a", 0, 0, 0], ["Mn", "2d", 0, 0.5, 0.5], ["Mn", "4i", 0.1469, 0, 0.617], ["Mn", "4i", 0.2443, 0, 0.2645], ["Mn", "4i", 0.3884, 0, 0.8938], ["O", "4g", 0, 0.3139, 0], ["O", "4i", 0.2939, 0, 0.4742], ["F", "4h", 0, 0.1956, 0.5], ["F", "4i", 0.0147, 0, 0.2362], ["F", "4i", 0.2236, 0, 0.0438], ["F", "4i", 0.474, 0, 0.2806], ["F", "8j", 0.2323, 0.3122, 0.2308]], "relaxed_in": "r²SCAN+U (U = 1.7 eV on Mn)", "starting_structure": "a calculated one from the Materials Project"}, "ground_state": {"method": "r²SCAN+U", "program": "dft", "energy_above_hull_meV_per_atom": 47, "magnetic_order": "ferrimagnetic", "kind_of_order_is_decided_in_this_method": false}, "notes_on_the_results": {"notes": ["The plasma frequency is 0.51 eV at 11° from a, 0.21 at 11° from the normal to the ab plane and 0.19 along b, with a root mean square of 0.33.", "The resistivity times λ is 200 × 10⁻¹⁶ Ω m² at 9° from a, 760 at 9° from the normal to the ab plane and 835 along b, with a harmonic mean of 399.", "The mean plasma frequency is 0.33 eV for the majority spin and 0.00 eV for the minority spin, which add in squares. In these sums the two spins have 0.08 and 0.00 states per eV and atom. With one relaxation time, the current's spin polarisation is 100%, in favour of the majority spin.", "A plasma frequency under 0.2 eV may be mostly the k-mesh's noise.", "The remaining notes are on the crystal's structure and ground state.", "Another structure of this formula, one from the Materials Project in space group Imma, lies 16 meV per atom below the crystal.", "The magnetic order is undecided, since the lowest states are too close to rank with confidence.", "In its magnetic order, a distortion shifts atoms by up to 0.02 Å, which is averaged out in the structure that is given.", "The ground state's Fermi level lies about 0.2 eV below a gap of about 0.6 eV, with 1 hole between them for every 24 atoms.", "The crystal comes out as a metal with its U, which suits insulators: a U favours moments, and an order of charges or orbitals that would open a gap can be missed."]}, "run_times": {"this_property": ["r²SCAN+U single point with band energies, 11 runs (24 atoms, 384 k-points, spin-polarised): from 2.3 min to 6.9 min (both of those: bands at 359 k-points) on 16 vCPUs, summing to 51 min.", "BoltzTraP2, band interpolation and Boltzmann transport, 4 runs (24 atoms, 4 bands): from 2 s (78 irreducible k-points) to 10 s (1,436 irreducible k-points) on 4 vCPUs (AMD EPYC), summing to 16 s.", "Together these used 13 vCPU-hours."]}}